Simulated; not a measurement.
{"fragment": "cyclo[CH(O)CHCHCHCH]", "formula": "C5H5O", "face": "Mo(321)", "about": "Part of a network of reactions for the thermal atomic layer deposition of Mo on itself. The slab was cut from the crystal at rev-vdW-DF2's lattice (a = 3.149 Å), and is 8.2 Å thick, with its lowest 45% of atoms held. It has narrow (110) terraces, between close-packed steps. In rev-vdW-DF2's tests of this slab with Cl, CO and an adatom, a finer k-mesh than the energies' moved an energy of adsorption by up to 0.02 eV (0.9%), a wider cell (where the site was the same) by 0.010 eV (0.5%), and more held layers by 0.007 eV (0.4%), where the percentages are of those energies' mean size.", "method": "Plane-wave PAW DFT. rev-vdW-DF2 made the structures and vibrations, from starts that learned potentials proposed, and r²SCAN+rVV10, optB88-vdW and RPBE are single points on those structures. optB88-vdW is close kin to rev-vdW-DF2, so their agreement shows little, and RPBE has no dispersion, so it binds large fragments too weakly. A star marks what is adsorbed. Each fragment is alone in its cell on a clean face, where a film that grows is crowded and rough. Energies are electronic, with no zero-point energy unless they say so. The slab is Mo66, with its lowest 30 atoms held, in a cell of 1.11 nm² by 25 Å, with a dipole correction. Its k-mesh is 2×2 shifted for structures and 3×3 for energies, which are extrapolated from a Gaussian smearing of 0.2 eV. Each energy had a search for lower electronic states. rev-vdW-DF2's also tested for a magnet, and the other methods have spin only where it found one. Free molecules and solids were relaxed in rev-vdW-DF2 too, in cells and meshes of their own, and each method has one cutoff for them and the slab. Atoms count as bonded within 1.22 times the sum of their covalent radii plus 0.1 Å, and hollows of different stacking aren't told apart. Wavenumbers are with the slab held still, so by the reduced mass the stretch of a bond to one of its atoms is too low, by up to about half where that atom is much the lighter.", "search": "The learned potential PET-MAD relaxed 112 starts, which were made by docking it at random sites. It then tried 96 changes to the lowest. Another learned potential relaxed 144 more starts. DFT relaxed 5 of the proposed structures.", "known_errors": ["Against 9 binding energies of H, O and small molecules on Ru, Rh and Ir, derived from measurements, the mean absolute error was 0.33 eV (29% of the mean size) in rev-vdW-DF2, 0.49 (43%) in r²SCAN+rVV10, 0.33 (29%) in optB88-vdW and 0.29 (25%) in RPBE. In rev-vdW-DF2, all of them were too strong. RPBE's error is mostly that of NH₃ and two alkanes, which it binds too weakly or not at all. In rev-vdW-DF2, 7 differences between them of over 0.2 eV (0.61 on average) were 25% off, and 100% had the right sign. So rev-vdW-DF2 missed our pass mark (0.2 eV and 25%, with differences under 50% off and 85% right in sign). Trends between faces are barely tested. No measured case had a halogen, a precursor or a large ligand, or was on Mo or a compound.", "A random 75 early fragments were searched again, about three times as hard and from another seed. In rev-vdW-DF2 that found a state over 0.1 eV lower (3% of a mean formation energy) in 6 of them, by at most 0.8 eV. The larger ones among them had had about 50 to 65 starts on PET-MAD, where later ones have 112."], "first_starts_that_became_something_else_on_PET-MAD": {"cyclo[C(O)CHCHCHCH]* + H*": 24, "CHCHCHCHCHO*": 2, "CHCHCHCHCO* + H*": 1, "CHCHCHCH* + CO* + H*": 1, "others": 4}, "formation_energy_eV": {"reaction": "H2O(g) + 5 CH4(g) → cyclo[CH(O)CHCHCHCH]* + 8.5 H2(g)", "rev-vdW-DF2": 3.15, "r²SCAN+rVV10": 3.61, "optB88-vdW": 3.21, "RPBE": 5.29, "range": "2.14 eV, 56% of their mean size (0.46 eV without RPBE)", "signs": "agree"}, "in_rev-vdW-DF2": {"bonded": "O to 2 Mo; C to 1 Mo (×2); C to 2 Mo (×3)", "bonds_to_the_slab_Å": {"O1–Mo(s)": [2.09, 2.12], "C2–Mo(s)": [2.49], "C4–Mo(s)": [2.32, 2.39], "C6–Mo(s)": [2.34, 2.46], "C8–Mo(s)": [2.39, 2.48], "C10–Mo(s)": [2.22]}, "own_bonds_Å": {"O1–C2": 1.47, "C2–C4": 1.59, "C4–C6": 1.49, "C6–C8": 1.5, "C2–C10": 1.52, "C8–C10": 1.46}, "bader_charge_e": -1.58, "bader_charges_e": {"O1": -1.06, "C2": 0.42, "C4": -0.36, "C6": -0.28, "C8": -0.25, "C10": -0.23}, "work_function_eV": {"clean": 4.45, "with_it": 4.05}, "d_band_centre_of_the_bonded_atoms_when_clean_eV": -0.17, "largest_move_of_a_slab_atom_Å": 0.18, "wavenumbers_cm-1": "139 168 207 275 351 387 407 447 507 534 624 669 764 773 798 831 868 895 922 932 1002 1034 1127 1198 1218 1233 1267 1281 2886 2987 3022 3029 3049", "poses_and_their_eV_above_it_on_the_structures_mesh": [["O to 2 Mo; C to 1 Mo (×2); C to 2 Mo (×3)", 0.0], ["O to 2 Mo; C to 1 Mo (×2); C to 2 Mo (×3)", 0.03], ["O to 2 Mo; C to 1 Mo (×3); C to 2 Mo (×2)", 0.15], ["O to 3 Mo; C to 1 Mo (×3); C to 2 Mo", 0.23], ["O to 3 Mo; C to 1 Mo (×2); C to 2 Mo (×3)", 0.42]], "structure_Å": "O1 0.00 0.00 1.62; C2 -1.33 -0.13 2.21; H3 -1.17 -0.22 3.31; C4 -2.22 1.15 1.92; H5 -2.13 1.91 2.72; C6 -3.58 0.65 1.58; H7 -4.46 0.99 2.14; C8 -3.49 -0.82 1.33; H9 -4.36 -1.44 1.55; C10 -2.13 -1.29 1.63; H11 -2.01 -2.27 2.10; Mo(s) -0.92 0.94 0.01; Mo(s) 0.94 -1.09 0.07; Mo(s) -2.99 2.58 0.16; Mo(s) -3.94 0.33 -0.71; Mo(s) -2.07 -1.55 -0.58"}, "run_times": ["a search for a fragment's poses with the learned potential PET-MAD (77 atoms): 507 s on 16 vCPUs (AMD EPYC).", "relaxations with a learned potential, and not DFT (77 atoms): 27 s on one shared H100.", "rev-vdW-DF2 relaxation of a slab, 6 runs (66 to 77 atoms): 29 to 199 s each on 16 vCPUs (AMD EPYC, Intel Xeon).", "rev-vdW-DF2 single point on a slab, with a search for lower electronic states, 3 runs (66 to 77 atoms): 16 to 650 s each on 16 vCPUs (AMD EPYC).", "r²SCAN+rVV10 single point on a slab, with a search for lower electronic states, 2 runs (66 to 77 atoms): 117 to 384 s each on 16 vCPUs (AMD EPYC, Intel Xeon).", "optB88-vdW single point on a slab, with a search for lower electronic states, 2 runs (66 to 77 atoms): 36 to 77 s each on 16 vCPUs (AMD EPYC).", "RPBE single point on a slab, with a search for lower electronic states, 2 runs (66 to 77 atoms): 34 to 45 s each on 16 vCPUs (AMD EPYC).", "rev-vdW-DF2 force constants of an adsorbate by finite differences in the DFT code, 2 runs (77 atoms): 566 to 2,432 s each on 16 vCPUs (AMD EPYC, Intel Xeon)."]}